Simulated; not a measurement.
{"material": "amorphous SiO₂/largely crystalline HfO₂ with an oxide layer of Pa", "family": "dipole layers between amorphous silica and largely crystalline hafnia", "design": {"dopant": "Pa", "codopant": null, "share": 50}, "added_cations_1e14_per_cm2": {"Pa": 7.26}, "method": "Learned potentials made this structure. NEP89 quenched the two films, and PET-MAD relaxed them, and then, with every mass set to 25 u, melted the middle of the stack at 5000 K, held it at 3200 K for 4.5 ps, cooled it to 1400 K in 9 ps and then to 100 K, and relaxed it. r²SCAN at 500 eV (PAW, Γ point, dipole correction) then relaxed it for up to 12 steps, towards 0.12 eV/Å. Atoms tagged 0 stayed where the potentials put them, and those tagged 2 moved as one body. The undoped stacks' and crystalline oxides' values were calculated beforehand in the DFT code, with the same PAW files. A threshold shift is the vacuum step of a blank, which is the same stack with a layer of HfO₂, less this stack's.", "check_against_measurements": "This method missed its check: for six elements, differences between mean shifts were 0.32 V off, where 0.25 was allowed and predicting no change gives 0.44. That supports a large change's direction, and not its size. The other quantities are unchecked. No measured shift was compared for Pa.", "limits": "There is no silicon channel, gate metal or fixed charge, and the layer was put at the interface by hand. The potentials have no explicit long-range electrostatics. PET-MAD's energies favour large dipoles more than r²SCAN's do, so it probably exaggerates differences between layers. The slab's free faces can set its gap. The melt's height is fixed by an assumed volume for each oxide, which the added thickness mostly repeats.", "note": "This is one small glass. Its step scatters from glass to glass by 0.6 to 1.2 V, depending on the layer, so only the mean of many is a prediction. A state's shares are as the DFT code divides it among the atoms, and another division would give other shares.", "zero_of_the_shifts": "The blank only adds HfO₂ to HfO₂, which should shift nothing, yet its vacuum step lies 0.26 ± 0.05 V from that of the stack with no layer, for an unknown cause. So the zero of these shifts is unsure by about that much, and those from the blank were mostly more negative than the measured ones.", "threshold_shift_of_all_cells_V": {"mean": -0.263, "standard_error": 0.056, "cells": 127, "mean_from_the_stack_with_no_layer": 0.001}, "r2SCAN": {"vacuum_step_hafnia_less_silica_eV": -1.104, "slab_gap_eV": 3.3, "highest_filled_state_shares": {"O": 0.95, "Si": 0.0, "Hf": 0.05, "Pa": 0.0}, "lowest_empty_state_shares": {"O": 0.1, "Si": 0.0, "Hf": 0.0, "Pa": 0.9}, "threshold_shift_V": -0.504, "largest_force_left_eV_per_angstrom": 0.047, "dopants": {"Pa": {"effective_coordination_number": 5.23, "oxygen_bond_angstrom": 2.162, "share_of_its_oxygens_on_Si": 0.27, "share_of_its_oxygens_on_Hf": 0.4}}, "Si_O_Si_bridges": 44, "oxygens_on_one_Si": 8, "O_O_bonds": 0}, "structure_from_the_learned_potentials": {"cell_angstrom": [10.5, 10.5, 30.0], "elements": "O O O Si O Si O Si O O O Si Si O Si O Si O O Si O O O Si Si O O O Si Si O Si O Si O Si O Si O Si O O Si O Si O O O O Si O O O O O O O O O O Si O Si O Si O O O O O Si O Hf Hf O Hf O O O O O O Hf O Hf Hf O Hf O Hf O O O O O Hf Hf Hf O O Hf O Hf O O O O Hf Hf O O O Hf O O O Hf O O Hf O O O Hf O O O O O O Hf O Hf O O O Hf O O Hf O O Hf O O O O Pa O Pa Pa O Pa O O O O O O O O Pa Pa O O Pa O O O O Pa O", "tags": "1110100110100011111010010000001110010101011001001011010100111100100011102221121221221211112211121112121211212121221211222122212121112122121212211111111111111111111111111111", "positions_angstrom": [[2.464, 5.602, 9.989], [6.012, 10.321, 11.971], [4.551, 0.484, 9.967], [3.048, 6.274, 8.606], [3.531, 4.232, 11.879], [3.704, 4.766, 6.14], [3.866, 1.414, 7.651], [5.992, 8.736, 11.598], [8.565, 0.144, 12.082], [5.513, 8.206, 5.526], [9.664, 2.314, 19.044], [8.765, 9.824, 6.459], [5.03, 0.634, 8.468], [2.208, 0.648, 5.702], [3.001, 9.155, 11.525], [6.95, 8.057, 12.721], [5.684, 7.299, 9.162], [2.049, 8.254, 12.435], [1.333, 9.62, 14.842], [8.962, 6.721, 6.65], [6.26, 4.45, 12.125], [8.94, 5.704, 7.929], [10.147, 10.12, 5.614], [2.069, 4.656, 11.291], [7.987, 1.631, 8.445], [7.657, 6.452, 5.679], [0.04, 3.918, 9.087], [5.44, 9.821, 7.576], [5.764, 9.775, 5.969], [8.961, 4.293, 8.726], [4.419, 8.314, 11.573], [8.434, 7.305, 12.779], [1.149, 1.293, 9.424], [3.611, 1.467, 6.051], [2.461, 5.691, 5.538], [4.87, 3.71, 12.573], [8.666, 0.412, 7.648], [0.766, 0.461, 14.049], [1.766, 6.825, 7.784], [1.083, 10.165, 9.314], [6.324, 6.992, 7.723], [7.932, 4.335, 9.973], [4.732, 0.747, 11.56], [6.371, 1.542, 8.518], [6.106, 6.777, 6.118], [4.429, 9.26, 15.558], [8.414, 3.063, 7.796], [5.112, 5.533, 5.715], [2.32, 9.407, 10.064], [1.471, 6.856, 6.175], [6.412, 8.491, 10.023], [10.252, 9.677, 10.123], [4.819, 0.511, 5.374], [4.816, 3.66, 14.178], [8.879, 8.308, 7.055], [5.151, 2.211, 11.981], [3.632, 4.993, 7.761], [3.628, 3.132, 5.728], [1.334, 5.56, 12.416], [9.123, 1.844, 9.814], [9.885, 9.806, 11.705], [5.92, 6.013, 10.123], [1.202, 9.896, 6.121], [1.726, 8.403, 5.641], [7.071, 5.248, 10.982], [1.096, 9.805, 7.725], [4.09, 7.516, 8.804], [7.354, 10.024, 5.642], [7.421, 2.639, 15.192], [3.38, 0.117, 12.169], [0.206, 2.521, 9.923], [10.402, 6.494, 5.908], [4.0, 9.389, 24.192], [9.257, 9.384, 24.204], [5.147, 0.636, 24.626], [2.96, 9.393, 20.446], [1.565, 4.12, 20.928], [0.22, 2.384, 22.808], [1.683, 2.571, 18.842], [5.472, 5.888, 22.807], [5.143, 4.139, 24.621], [6.026, 0.676, 17.176], [3.996, 5.886, 24.191], [8.003, 2.384, 22.621], [5.585, 0.691, 19.223], [1.338, 0.636, 23.09], [6.818, 4.143, 20.979], [0.224, 7.63, 19.148], [9.309, 0.59, 20.809], [8.156, 5.878, 20.506], [0.223, 9.386, 22.809], [7.998, 5.888, 22.62], [1.563, 0.645, 20.844], [9.414, 5.854, 18.785], [4.093, 4.153, 20.682], [1.333, 7.635, 23.086], [5.576, 4.098, 19.246], [2.985, 2.416, 20.429], [4.067, 7.634, 20.631], [2.707, 0.641, 24.565], [0.223, 0.589, 19.255], [10.4, 7.63, 24.619], [2.853, 5.868, 20.467], [5.142, 7.636, 24.623], [6.703, 5.894, 19.094], [4.08, 0.632, 20.668], [7.961, 0.636, 24.583], [5.536, 7.588, 19.269], [3.997, 2.386, 24.194], [6.796, 9.263, 18.912], [2.746, 5.883, 22.602], [0.728, 0.658, 17.192], [1.334, 4.134, 23.087], [2.752, 9.397, 22.604], [4.386, 2.382, 18.868], [5.478, 9.389, 22.812], [8.246, 2.371, 20.523], [0.716, 5.681, 15.256], [2.703, 4.137, 24.56], [9.255, 2.382, 24.204], [0.218, 5.883, 22.804], [9.322, 4.175, 20.712], [7.957, 7.637, 24.577], [6.588, 4.137, 23.103], [10.4, 4.133, 24.622], [1.632, 9.311, 18.887], [2.75, 2.384, 22.603], [2.449, 7.57, 16.601], [2.704, 7.638, 24.555], [6.808, 0.578, 20.904], [8.2, 9.364, 20.483], [9.332, 7.591, 20.662], [9.252, 5.882, 24.203], [7.799, 9.794, 15.019], [7.957, 4.135, 24.577], [8.007, 9.394, 22.621], [0.216, 4.151, 19.214], [10.404, 0.633, 24.624], [1.561, 7.661, 20.912], [6.592, 0.637, 23.106], [3.463, 6.33, 14.536], [5.477, 2.386, 22.813], [6.587, 7.637, 23.104], [1.459, 5.878, 19.002], [10.405, 7.582, 17.093], [4.247, 9.477, 18.714], [9.58, 9.427, 18.957], [1.449, 2.508, 16.466], [2.971, 3.964, 16.349], [1.456, 7.012, 13.979], [3.9, 5.889, 16.508], [5.561, 4.267, 17.061], [6.403, 9.14, 16.302], [6.86, 2.437, 19.068], [5.66, 0.947, 14.481], [7.675, 7.278, 16.489], [1.168, 3.259, 11.082], [8.998, 6.731, 14.167], [10.495, 4.016, 17.127], [9.64, 8.299, 12.296], [6.815, 7.66, 20.97], [5.319, 2.43, 15.909], [7.749, 1.118, 13.824], [3.305, 1.165, 16.56], [4.14, 5.805, 18.786], [2.688, 9.633, 16.706], [5.27, 7.448, 17.208], [1.67, 1.751, 14.436], [8.212, 6.154, 11.666], [0.627, 0.05, 12.46], [9.298, 6.089, 16.358], [9.776, 1.025, 14.459]]}, "structure_after_r2SCAN": {"cell_angstrom": [10.5, 10.5, 30.0], "elements": "O O O Si O Si O Si O O O Si Si O Si O Si O O Si O O O Si Si O O O Si Si O Si O Si O Si O Si O Si O O Si O Si O O O O Si O O O O O O O O O O Si O Si O Si O O O O O Si O Hf Hf O Hf O O O O O O Hf O Hf Hf O Hf O Hf O O O O O Hf Hf Hf O O Hf O Hf O O O O Hf Hf O O O Hf O O O Hf O O Hf O O O Hf O O O O O O Hf O Hf O O O Hf O O Hf O O Hf O O O O Pa O Pa Pa O Pa O O O O O O O O Pa Pa O O Pa O O O O Pa O", "tags": "1110100110100011111010010000001110010101011001001011010100111100100011102221121221221211112211121112121211212121221211222122212121112122121212211111111111111111111111111111", "positions_angstrom": [[2.412, 5.604, 9.962], [5.767, 10.256, 12.023], [4.483, 0.422, 9.94], [3.048, 6.274, 8.606], [3.392, 4.288, 11.876], [3.704, 4.766, 6.14], [3.866, 1.414, 7.651], [5.79, 8.686, 11.584], [8.261, 0.146, 11.906], [5.513, 8.206, 5.526], [9.006, 2.138, 18.878], [8.765, 9.824, 6.459], [5.03, 0.634, 8.468], [2.208, 0.648, 5.702], [2.8, 9.065, 11.524], [6.727, 7.961, 12.687], [5.662, 7.271, 9.148], [1.841, 8.197, 12.448], [0.874, 9.459, 14.703], [8.962, 6.721, 6.65], [6.127, 4.349, 12.055], [8.94, 5.704, 7.929], [10.147, 10.12, 5.614], [1.946, 4.661, 11.235], [7.987, 1.631, 8.445], [7.657, 6.452, 5.679], [0.04, 3.918, 9.087], [5.44, 9.821, 7.576], [5.764, 9.775, 5.969], [8.961, 4.293, 8.726], [4.23, 8.247, 11.546], [8.238, 7.301, 12.679], [1.115, 1.26, 9.427], [3.611, 1.467, 6.051], [2.461, 5.691, 5.538], [4.705, 3.681, 12.527], [8.666, 0.412, 7.648], [0.36, 0.325, 13.931], [1.766, 6.825, 7.784], [0.98, 10.14, 9.296], [6.324, 6.992, 7.723], [7.897, 4.295, 9.952], [4.51, 0.693, 11.537], [6.371, 1.542, 8.518], [6.106, 6.777, 6.118], [3.957, 9.142, 15.546], [8.414, 3.063, 7.796], [5.112, 5.533, 5.715], [2.153, 9.31, 10.059], [1.471, 6.856, 6.175], [6.319, 8.47, 10.048], [10.072, 9.682, 9.983], [4.819, 0.511, 5.374], [4.615, 3.644, 14.13], [8.879, 8.308, 7.055], [4.905, 2.174, 11.918], [3.632, 4.993, 7.761], [3.628, 3.132, 5.728], [1.067, 5.547, 12.27], [9.109, 1.844, 9.809], [9.59, 9.827, 11.527], [5.848, 5.956, 10.075], [1.202, 9.896, 6.121], [1.726, 8.403, 5.641], [6.965, 5.16, 10.935], [1.096, 9.805, 7.725], [4.09, 7.516, 8.804], [7.354, 10.024, 5.642], [6.982, 2.381, 15.178], [3.157, 0.055, 12.119], [0.183, 2.5, 9.908], [10.402, 6.494, 5.908], [3.224, 9.198, 24.014], [8.481, 9.193, 24.026], [4.371, 0.445, 24.448], [2.255, 9.202, 20.312], [0.827, 3.921, 20.758], [-0.555, 2.193, 22.629], [1.048, 2.481, 18.642], [4.696, 5.697, 22.629], [4.367, 3.948, 24.443], [5.426, 0.46, 17.064], [3.22, 5.694, 24.013], [7.227, 2.193, 22.443], [4.866, 0.511, 19.081], [0.562, 0.445, 22.911], [6.101, 3.937, 20.813], [-0.45, 7.46, 19.033], [8.587, 0.399, 20.614], [7.454, 5.696, 20.346], [-0.552, 9.195, 22.631], [7.222, 5.697, 22.442], [0.83, 0.484, 20.65], [8.746, 5.7, 18.58], [3.368, 3.986, 20.527], [0.557, 7.444, 22.907], [4.891, 3.904, 19.115], [2.271, 2.238, 20.287], [3.335, 7.431, 20.471], [1.931, 0.45, 24.387], [-0.478, 0.385, 19.065], [9.624, 7.439, 24.441], [2.151, 5.679, 20.308], [4.367, 7.445, 24.444], [6.017, 5.692, 18.961], [3.35, 0.438, 20.529], [7.185, 0.445, 24.404], [4.831, 7.37, 19.118], [3.222, 2.194, 24.016], [6.15, 9.002, 18.688], [1.97, 5.692, 22.424], [0.195, 0.499, 17.045], [0.558, 3.943, 22.909], [1.976, 9.206, 22.426], [3.713, 2.191, 18.772], [4.702, 9.198, 22.634], [7.552, 2.186, 20.349], [0.36, 5.582, 15.207], [1.927, 3.946, 24.382], [8.479, 2.191, 24.026], [-0.558, 5.692, 22.626], [8.604, 4.003, 20.525], [7.182, 7.446, 24.399], [5.812, 3.946, 22.925], [9.624, 3.942, 24.444], [0.97, 9.122, 18.73], [1.974, 2.193, 22.425], [1.986, 7.427, 16.405], [1.928, 7.447, 24.376], [6.077, 0.36, 20.718], [7.485, 9.17, 20.314], [8.606, 7.404, 20.507], [8.476, 5.691, 24.025], [7.261, 9.664, 14.895], [7.181, 3.944, 24.399], [7.231, 9.203, 22.443], [-0.477, 3.981, 19.054], [9.628, 0.442, 24.446], [0.825, 7.489, 20.75], [5.816, 0.446, 22.928], [2.993, 6.164, 14.386], [4.701, 2.195, 22.635], [5.812, 7.446, 22.926], [0.777, 5.704, 18.854], [9.892, 7.438, 16.971], [3.588, 9.272, 18.591], [8.897, 9.23, 18.795], [0.914, 2.362, 16.361], [2.496, 3.715, 16.155], [1.025, 6.936, 13.874], [3.356, 5.678, 16.339], [4.974, 4.059, 16.964], [5.908, 8.935, 16.274], [6.185, 2.245, 18.894], [5.182, 0.88, 14.348], [7.215, 7.111, 16.211], [1.119, 3.216, 11.08], [8.896, 6.776, 14.048], [9.881, 3.884, 16.945], [9.375, 8.308, 12.109], [6.074, 7.489, 20.795], [4.836, 2.24, 15.798], [7.337, 0.932, 13.76], [2.725, 0.993, 16.497], [3.468, 5.634, 18.608], [2.122, 9.472, 16.622], [4.761, 7.203, 17.036], [1.228, 1.621, 14.35], [8.068, 6.077, 11.656], [0.326, 0.029, 12.328], [8.876, 5.912, 16.22], [9.354, 0.81, 14.37]]}, "run_times": ["melt and quench of 2 cells with the learned potential PET-MAD, 64 runs (172 atoms): 2,159 to 5,336 s each on 4 vCPUs (AMD EPYC, Intel Xeon).", "r²SCAN relaxation, 128 runs (172 atoms): 265 to 5,356 s each on 16 vCPUs (AMD EPYC, Intel Xeon).", "HSE06 single point, 4 runs (172 atoms): 489 to 1,378 s each on 16 vCPUs (AMD EPYC, Intel Xeon)."]}